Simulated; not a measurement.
{"formula": "BiMnInO6", "space_group": "P-31c", "property": "orbital make-up of the electronic states", "method": {"name": "r²SCAN+U (U = 1.7 eV on Mn), with Löwdin's projections of the states", "program": "our DFT code", "known_error": "In our tests on eleven compounds of Cr to Ni, VASP's U, which acts on other orbitals than our DFT code's, gave the d states 1 to 9 points more of the valence edge, in one made the lowest empty state another band's, and moved the d states' centre up by up to 0.4 eV and the anion's p down by up to 0.6 in the five where those were compared, while another choice of orbitals often changes a share by 10 to 60% of itself."}, "notes": ["Our DFT code projects the states on free atoms' orbitals, made orthogonal by Löwdin's method, and our own script averages over energy, so counts and shares are approximate.", "A shell's centre is the mean energy of the middle 80% of its filled states, over all its element's atoms, and its marks are the means around their 10% and 90% points. Its count includes its share of the bonds, so a formally empty shell has one too.", "What a shell has below the lowest energy that is counted, as in the 2s bands of N, O and F, is left out, so its count can be short.", "Energies are from the valence-band top, and states are counted down to −12 eV, or −17 for Bi 6s and In 5s. A shell may have gaps between its marks, so its centre is a mean and needn't be a level. Weight in a distant band can pull a mark far out, and the centre too.", "The U lowers the filled states of the shell that it acts on and raises the empty ones, so these figures depend on its size.", "The shares of the highest filled and the lowest empty state are means over any states that are degenerate with them. Those within 0.3 eV can differ, since a flatter band nearby can outweigh that state.", "The rest of the states lies in shells that aren't named, such as most elements' outer s, or in no orbital, as between the atoms. Most metals' empty p shells aren't projected on, so their neighbours' counts and shares take in part of that weight.", "These states are calculated without spin–orbit coupling, which would split Bi 6p and In 5p.", "The remaining notes are on the crystal's structure and ground state.", "In our tests on oxides, the gap in r²SCAN with a U missed measured ones by 0.5 eV on average, and was about as often too wide as too narrow.", "r²SCAN+U can choose the wrong magnetic order, or give one to a crystal that really has none."], "structure": {"cell": {"a": 5.2, "c": 9.119}, "sites": [["Bi", "2c", "1/3", "2/3", 0.25], ["Mn", "2d", "2/3", "1/3", 0.25], ["In", "2b", 0, 0, 0], ["O", "12i", 0.0286, 0.3667, 0.6323]], "relaxed_in": "r²SCAN+U (U = 1.7 eV on Mn)", "starting_structure": "a calculated one from the Alexandria database"}, "values": {"filled_shells": {"Bi 6s": {"electrons_per_atom": 1.0, "centre_eV": -8.81, "lower_mark_eV": -9.1, "upper_mark_eV": -6.5}, "Bi 6p": {"electrons_per_atom": 1.1, "centre_eV": -4.06, "lower_mark_eV": -5.6, "upper_mark_eV": -2.0}, "Mn 3d": {"electrons_per_atom": 4.8, "centre_eV": -3.74, "lower_mark_eV": -5.5, "upper_mark_eV": -1.2}, "In 5s": {"electrons_per_atom": 0.5, "centre_eV": -5.13, "lower_mark_eV": -6.5, "upper_mark_eV": -2.7}, "In 5p": {"electrons_per_atom": 0.7, "centre_eV": -3.43, "lower_mark_eV": -5.3, "upper_mark_eV": -1.6}, "O 2p": {"electrons_per_atom": 4.9, "centre_eV": -2.32, "lower_mark_eV": -5.0, "upper_mark_eV": -0.4}}, "shares_within_0.3_eV_of_the_valence_band_top_percent": {"O 2p": 95, "Mn 3d": 3, "the rest": 1}, "shares_within_0.3_eV_of_the_conduction_band_bottom_percent": {"O 2p": 41, "Bi 6s": 21, "In 5s": 12, "Mn 3d": 7, "In 5p": 1, "the rest": 18}, "shares_of_the_highest_filled_state_percent": {"O 2p": 90, "Mn 3d": 9, "the rest": 1}, "shares_of_the_lowest_empty_state_percent": {"O 2p": 36, "Bi 6s": 21, "In 5s": 15, "Mn 3d": 6, "the rest": 23}}, "ground_state": {"method": "r²SCAN+U", "program": "our DFT code", "energy_above_hull_meV_per_atom": 58, "magnetic_order": "antiferromagnetic"}, "run_times": {"this_property": ["Our DFT code, r²SCAN+U single point with density of states (36 atoms, 45 k-points, 396-point k-mesh for the density of states, spin-polarised): 2.6 min on 16 vCPUs (AMD EPYC)."]}}